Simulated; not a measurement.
{"formula": "CaRh2In", "space_group": "P4/mmm", "property": "optical response and colour of a metal", "method": {"name": "r²SCAN", "program": "dft", "known_error": "In our tests on 21 metals, its reflectance near 633 nm missed the measured one by 4 percentage points in the median, but by 19 to 28 in copper, TiN and AuAl₂, and in an earlier test by 38 in VN."}, "notes": ["The spectrum is that of independent particles, without local fields or spin–orbit coupling. The free electrons' damping isn't calculated, but taken as 0.1 eV. The transitions between bands are smeared by 0.1 eV, and their lifetimes, which would smooth peaks and dips, are left out.", "A reflectance is a flat surface's at normal incidence, and the colour is that of its mirror reflection in daylight. They and ε are means over polarisations. The film is free-standing and has that mean ε, and the sunlight is AM1.5G. The sphere is far smaller than the wavelength, and a value for a range is a mean over photon energy.", "The lowest plasmon is taken as the first energy at which ε₁ rises through zero with an ε₂ under 2, or under 5 if that zero is sharp. The strongest peak of energy loss can lie far higher. Over 8 eV ε₁ often grazes zero, so the plasmon can be many eV wide, and another zero could have counted. Its energy hasn't been tested against measurement."], "values": {"unscreened_plasma_energy_of_free_electrons_eV": 4.81, "least_unscreened_plasma_energy_over_polarisations_eV": 4.58, "polarisation_of_plasmon_and_onset": "none, as they are those of the mean ε", "lowest_plasmon_eV": 11.94, "interband_onset_eV": null, "reflectance_percent": {"450 nm": 47, "550 nm": 53, "633 nm": 58, "650 nm": 59}, "permittivity_at_633_nm": {"ε1": -6.2, "ε2": 16}, "interband_ε2": {"0.5 eV": 28, "0.75 eV": 25, "1 eV": 20, "1.25 eV": 24, "1.5 eV": 23, "2 eV": 15, "3 eV": 9.6, "5 eV": 8.2}, "plasmonic_quality_−ε1/ε2_at_633_nm": 0.39, "colour_CIELAB": {"L*": 78, "a*": 1, "b*": 6, "C*": 6}, "sunlight_absorbed_by_an_opaque_piece_percent": 43, "daylight_through_a_10_nm_film_percent": 32, "width_of_hyperbolic_range_eV": 0.0, "absorption_of_a_small_sphere_in_water_um2_per_um3": {"400 to 700 nm": 22, "700 to 1350 nm": 6.3}, "mean_interband_ε2_from_800_to_2500_nm": 24}, "structure": {"cell": {"a": 4.598, "c": 3.313}, "sites": [["Ca", "1a", 0, 0, 0], ["Rh", "2e", 0, 0.5, 0.5], ["In", "1c", 0.5, 0.5, 0]], "relaxed_in": "r²SCAN", "starting_structure": "a calculated one from the Alexandria database"}, "ground_state": {"method": "r²SCAN", "program": "dft", "energy_above_hull_meV_per_atom": 53, "magnetic_order": "none"}, "notes_on_the_results": {"notes": ["The free electrons' plasma energy is 4.81 eV (4.9 across c and 4.6 along c). The mean ε₁ first rises through zero at 3.41 eV, but with an ε₂ of 7.5 that is too damped to count as a plasmon. The lowest zero that is sharp, or has little loss, is the plasmon at 11.94 eV.", "Up to 8 eV, the mean ε₂ of the transitions between bands has a local peak of 8.2 at 5.0 eV. It is already over 1 at 0.3 eV, the lowest energy that is looked at, so no onset is given. A clear window, in which it stays under 1 just above the plasmon, is looked for only where the plasmon lies under 5 eV.", "At 633 nm, by axis, ε is −9.9 + 17i across c and 1.2 + 13i along c. Depending on the polarisation, it reflects 65% across c and 46% along c, a contrast of 19 points.", "The absorption of a small sphere of it in water has no strong, clear peak between 0.5 and 5 eV, but rises to 52 μm² per μm³ by 5 eV. The sphere's plasmon needs ε₁ near −3.5 and a small ε₂.", "From 1.42 eV to 2.98 eV, ε₁ is negative for one polarisation and positive for another, and that is the widest of several such stretches. But to count as hyperbolic it has to be larger in size than ε₂ in both, and no such range is 0.05 eV wide. Within that stretch it comes nearest at 2.17 eV, where ε is −7.0 + 13i across c and 5.0 + 13i along c."]}, "run_times": {"this_property": ["r²SCAN single point with independent-particle optics (4 atoms, 882 k-points, 441-point k-mesh for the optics, 66 bands, k·p interpolation between the k-points): 30 s on 4 vCPUs (AMD EPYC)."]}}